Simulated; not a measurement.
{"formula": "CsAlBP2O8(OH)", "space_group": "P2_1/c", "property": "band gap", "method": {"name": "HSE06, without phonons or spin–orbit coupling, but for the values that name the coupling", "program": "dft"}, "notes": ["Coordinates of k are in the reciprocal axes of the conventional cell."], "structure": {"cell": {"a": 9.284, "b": 8.726, "c": 9.499, "beta": 104.72}, "sites": [["Cs", "4e", 0.1946, 0.382, 0.0569], ["Al", "4e", 0.1969, 0.6537, 0.4288], ["H", "4e", 0.3938, 0.0504, 0.0027], ["B", "4e", 0.343, 0.0336, 0.2021], ["P", "4e", 0.0707, 0.5727, 0.7012], ["P", "4e", 0.411, 0.7275, 0.2193], ["O", "4e", 0.0744, 0.5116, 0.3079], ["O", "4e", 0.0763, 0.654, 0.561], ["O", "4e", 0.0956, 0.6809, 0.831], ["O", "4e", 0.1999, 0.05, 0.2366], ["O", "4e", 0.3101, 0.0242, 0.0405], ["O", "4e", 0.3368, 0.6328, 0.315], ["O", "4e", 0.3345, 0.7173, 0.059], ["O", "4e", 0.4248, 0.1731, 0.2559], ["O", "4e", 0.4281, 0.6016, 0.7697]], "relaxed_in": "r²SCAN", "starting_structure": "a measured one from the Crystallography Open Database"}, "values": {"band_gap_eV": 7.2, "gap_type": "direct", "valence_top_at": "Γ", "conduction_bottom_at": "Γ", "least_direct_gap_eV": 7.2, "band_gap_with_spin_orbit_eV": 7.2}, "ground_state": {"method": "r²SCAN", "program": "dft", "energy_above_hull_meV_per_atom": 0, "band_gap_eV": 6.04, "magnetic_order": "none"}, "notes_on_the_results": {"notes": ["The valence bands are as high at the zone-boundary point k = (0.5, 0.5, 0), to within 0.01 eV.", "Spin–orbit coupling doesn't change the gap in r²SCAN on this structure, and so is taken not to change HSE06's."], "on_the_method": {"known_error": "In our tests on 19 crystals other than halides to which it gave over 6 eV, HSE06 missed the measured gap, mostly an edge of absorption, by 0.65 eV on average, and was usually too narrow."}}, "run_times": {"this_property": ["HSE06 single point with band energies (60 atoms, 8 k-points, bands at 4 k-points): 33 s on 32 vCPUs (AMD EPYC).", "r²SCAN+SOC single point with band energies (60 atoms, 18 k-points, with a search for the band edges over many further k-points): 56 s on 16 vCPUs (AMD EPYC).", "Together these used 33 vCPU-minutes.", "Of these, the runs added for a study of the band edges with spin–orbit coupling (methods run: r²SCAN+SOC) used 15 vCPU-minutes.", "A calculation may also rest on runs that weren't added for it."]}}